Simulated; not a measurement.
{"formula": "LaAuSb2", "space_group": "P4/nmm", "property": "relaxed structure and ground state", "method": {"name": "optB86b-vdW", "program": "VASP 6.6.1", "in_general": "The crystal is relaxed with density functional theory in VASP, a plane-wave PAW code, using optB86b-vdW, a nonlocal van der Waals functional, with spin. DFT starts from a learned potential's guess (PET-MAD or PET-OMat) where that lies near the starting structure, and from the starting structure too where the guess goes far. A few collinear magnetic orders are tried wherever a moment survives, and the relaxation keeps the starting symmetry unless such an order lowers it. All this is at 0 K, for perfectly ordered crystals, without zero-point energy, spin–orbit coupling or a Hubbard U. VASP gives the energies, forces and stresses, and our own optimiser moves the atoms and the cell, with the stress corrected for the finite cutoff."}, "structure": {"origin_choice": 2, "cell": {"a": 4.465, "c": 10.409}, "sites": [["La", "2c", 0.25, 0.25, 0.2514], ["Au", "2a", 0.75, 0.25, 0], ["Sb", "2b", 0.75, 0.25, 0.5], ["Sb", "2c", 0.25, 0.25, 0.826]], "relaxed_in": "optB86b-vdW", "starting_structure": "a measured one from the Crystallography Open Database", "before_relaxation": {"space_group": "P4/nmm", "origin_choice": 2, "cell": {"a": 4.436, "c": 10.432}, "sites": [["La", "2c", 0.25, 0.25, 0.2468], ["Au", "2a", 0.75, 0.25, 0], ["Sb", "2b", 0.75, 0.25, 0.5], ["Sb", "2c", 0.25, 0.25, 0.8306]]}}, "values": {"volume_Å3_per_atom": 25.94, "density_g_per_cm3": 9.27, "formation_energy_eV_per_atom": -0.792, "band_gap_eV": 0.0, "magnetic_order": "none"}, "measured": ["Measured at an unlisted temperature: a = 4.436 Å and c = 10.432 Å (Journal of Alloys and Compounds 245, 5, 1996; COD 1510213). The relaxed volume is 1.1% larger. In the measured cell, the relaxed fractional coordinates put every atom within 0.05 Å of its measured place."], "notes_on_the_results": {"notes": ["Relaxed LaAuSb₂: space group P4/nmm, 8 atoms in the primitive cell, 25.94 Å³ per atom, 9.27 g/cm³", "Neighbours: La has 8 Sb (4 at 3.26 and 4 at 3.42 Å) and 4 Au at 3.44 Å [distorted cuboctahedron]. Au has 4 Sb at 2.87 Å, 4 Au at 3.16 Å and 4 La at 3.44 Å. Sb1 has 4 Sb at 3.16 Å and 4 La at 3.42 Å. Sb2 has 4 Au at 2.87 Å and 4 La at 3.26 Å.", "Formation energy: −0.792 eV per atom, from double hcp La (space group P6_3/mmc), fcc Au (space group Fm-3m) and rhombohedral Sb (space group R-3m).", "Magnetism: no moments. No lower state came from starting with parallel spins.", "Band gap (optB86b-vdW): none, so it is a metal. The density of states at the Fermi level, averaged over about 0.1 eV, is 0.33 per eV per atom."]}, "run_times": {"this_calculation": ["VASP, optB86b-vdW single point, 4 runs (8 atoms): from 50 s (147 k-points, light settings) to 2.2 min (256 k-points) on 16 vCPUs, summing to 6.4 min.", "The learned potential PET-OMat, finite-difference Hessian to precondition DFT's relaxation, 2 runs (8 atoms): 8 to 12 s each on 4 vCPUs (AMD EPYC).", "VASP, optB86b-vdW relaxation, 2 runs (8 atoms): 4.7 min (100 k-points, 5 steps) and 7.8 min (256 k-points, 4 steps) on 16 vCPUs (Intel Xeon).", "VASP, optB86b-vdW single point with band energies (8 atoms, 256 k-points, bands at 72 k-points): 5.2 min on 16 vCPUs (AMD EPYC).", "Together these used 6.5 vCPU-hours."]}}